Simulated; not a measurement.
{"film": "amorphous In–Ga–Zn oxide (In:Ga:Zn = 3:1:2)", "defect": "an oxygen vacancy", "method": "Plane-wave PAW DFT in VASP 6.6.1, with the potentials In_d, Ga_d_GW, Zn, O and H, at 450 eV, in a periodic amorphous cell of about 72 metal atoms, made self-consistent at the one k-point (¼, ¼, ¼). Each run begins with a rough one in PBEsol, which in a charged cell gives a BRMIX warning, as it starts from neutral atoms. Every run is a single point at a structure that r²SCAN relaxed in our DFT code, in a cell that a learned potential had quenched. A defect's structure is a minimum from a search about one site. It needn't be the lowest there, nor its charge the stable one. The cell has one defect for about 100 O, and a uniform background cancels any charge. Its O are matched to the perfect film's by the least movement, which also names any vacant site, and a distance from the defect is from the nearest of that site and its H. r²SCAN and LAK are meta-GGAs, and HSE06 is a screened hybrid. A shift is a core electron's binding energy, as XPS sees it, less its element's mean in the perfect cell. An initial-state shift has no hole, and is that of the depth of r²SCAN's 1s level, for the metals too. A shift with the hole comes from the cost in total energy of taking an electron from one atom's O 1s, In 3d, Ga 2p or Zn 2p shell and out of the cell, while the valence electrons relax, without spin, and the atoms and the other core electrons are held. That cost less the 1s level's depth is set against its mean over eight O, or two atoms of that metal, drawn at random from the perfect cell, and the difference is added to the initial-state shift. A defect's cell is aligned with the perfect one on the levels of the half of the atoms that lie furthest from the defect. The atoms described are any hydroxyl's O, the nearest metal to any H on metal and, where electrons are trapped, the nearby metal or pair of metals whose spheres gain most s electrons in r²SCAN. Beside an H, those must also match the metals that hold the electrons in our DFT code. If that leaves no O or no metal, the most changed one is added, which is that within 4 Å whose 1s level the defect moves most, up or down. In, Ga and Zn count as bonded to O within 2.65, 2.35 and 2.5 Å, and to H within 2.45, 2.2 and 2.25, and H to O within 1.3.", "film's_making": "The film is modelled by 7 cubic, periodic and stoichiometric cells of 168 atoms, with no surface and no hydrogen of their own. A learned potential cooled each from a melt, at 10 K/ps from 1,900 to 700 K, at no pressure. 1 more of this film's cells was dropped for beginning to crystallise. r²SCAN relaxed the cells to zero pressure, though a cube keeps a shear stress of about 1 GPa, and aged them: it put a vacancy (neutral, and +2) or a proton at each O, or a hydride beside each metal atom, relaxed, undid that and relaxed again, and kept any form that was over 0.04 eV lower with no O–O or metal–metal bond. A wider search can still find lower ones. A sputtered or ALD film isn't made so, and its structure may differ.", "known_errors": "An initial-state shift can have the wrong sign beside a defect: in our first 450 or so defects, r²SCAN's hole added 0.4 to 1.0 eV at a hydroxyl, and took 0.3 to 1.0 eV from a metal with trapped electrons, 0.2 ± 0.1 from a hydride's metal and 0.1 ± 0.2 from an O beside a vacancy. Beside a charged defect that was alone, with no free carriers, the shifts would be roughly 0.2 eV higher for each positive charge and lower for each negative one, which can be 100% of them, and that isn't added. The few drawn atoms leave the zero of the shifts with a hole unsure by about 0.04 eV, or 8% of a shift of 0.5 eV. In five defects' cells, a cutoff of 600 eV or four k-points moved r²SCAN's shifts by at most 0.01 eV, or 2% of their mean size. Between gases, such shifts were within about 5% of those of PySCF with all electrons, though each metal had only two or three gases. No larger cell was tried, and no second code has repeated a film.", "lab_check": "Against hydroxyls' measured O 1s shifts in eight crystalline hydroxides and oxyhydroxides, r²SCAN's were 14% (0.16 eV) off on average, mostly too small, which passes our bar of 25%. LAK's and HSE06's were 12% off. In amorphous InGaZnO₄, ZnGa₂O₄ and ZnAl₂O₄, seven separations of O 1s from a metal's line, less the same in that metal's own oxide, were 92% (0.23 eV) off in r²SCAN, which misses that bar, though the sources themselves scatter by 0.1 to 0.3 eV. The shifts of metal–metal bonds in GaSe and InSe had the right sign and were 33% too small, but are too few for a test. No shift at a vacancy or a hydride was checked.", "series": "XPS shifts: oxygen vacancies in amorphous In–Ga–Zn oxide (In:Ga:Zn = 3:1:2)", "cell": {"name": "cell 2, site 140", "atoms_with_no_defect": "In36 Ga12 Zn24 O96", "side_Å": 12.87, "film's_density_g/cm³": 6.19}, "charge": "+2", "metals_about_the_vacant_site_in_the_perfect_film": "InGa2Zn", "atoms_within_4_Å_of_the_defect_or_described_below,_by_their_numbers_in_this_cell,_xyz_in_Å": "the vacant site: 0.00 0.00 0.00; O 87: 1.01 -1.20 0.23; Zn 64: 0.42 -0.04 1.99; In 0: -0.95 -1.81 -0.26; Ga 36: 1.63 -0.48 -1.32; Ga 47: -0.23 2.04 -1.02; O 78: 1.61 1.35 -0.96; O 164: -1.84 1.33 -0.51; O 132: 0.20 -0.78 -2.46; O 148: -1.17 -1.24 1.98; O 154: 0.29 3.28 0.25; O 126: 1.06 1.60 2.72; O 130: -1.69 1.50 2.58; O 106: -0.25 -3.57 0.70; O 77: -2.95 -2.14 -0.27; O 121: 1.46 -1.50 3.00; In 35: 1.69 -2.95 1.40; O 150: -0.22 2.39 -2.80; Zn 70: 0.14 0.73 -3.75; O 153: 3.71 -0.40 1.13; O 122: 3.35 -0.67 -1.95; In 5: -3.09 2.16 1.24; In 17: -0.29 3.18 2.40", "about_this_form": ["A wider search in r²SCAN has since found a lower form at this site and charge.", "The film doesn't go back once this defect is undone, so its changes include a lasting rearrangement."], "atoms": [{"line": "O 1s of atom 87", "is": "the most changed O within 4 Å", "neighbours_(and_how_many_O_each_metal_has)": "Ga at 1.82 Å (4 O), In at 2.11 Å (5 O), Zn at 2.18 Å (4 O), In at 2.22 Å (6 O)", "from_the_defect_Å": 1.58, "in_the_perfect_film": "Ga at 1.81 Å (5 O), Zn at 2.01 Å (4 O), In at 2.09 Å (6 O), In at 2.48 Å (6 O)", "moved_from_there_Å": 1.24, "initial-state_shift_in_r²SCAN_eV": 0.65, "of_which_the_change_from_the_perfect_film_eV": 0.93, "shift_with_the_hole_eV": {"r²SCAN": 0.68, "LAK": 0.68, "HSE06": 0.73}}, {"line": "Zn 2p of atom 64", "is": "the most changed metal within 4 Å", "neighbours": "O at 1.91, 1.99, 2.06 and 2.18 Å; nearest metal Zn at 2.67 Å", "from_the_defect_Å": 2.04, "in_the_perfect_film": "O at 1.93, 1.99, 2.00 and 2.12 Å; nearest metal Zn at 2.78 Å", "moved_from_there_Å": 0.25, "initial-state_shift_in_r²SCAN_eV": 0.34, "of_which_the_change_from_the_perfect_film_eV": 0.43, "shift_with_the_hole_eV": {"r²SCAN": 0.39, "LAK": 0.45, "HSE06": 0.4}}], "other_atoms_within_4_Å": {"columns": "the atom (and its neighbours), its distance from the defect in Å, its initial-state shift in r²SCAN, and the change in that from the perfect film, in eV", "rows": ["In 0 (5 O, was 6 O) 2.06 0.21 0.00", "Ga 36 (4 O, was 5 O) 2.15 0.15 0.34", "Ga 47 (4 O) 2.29 0.05 0.27", "O 78 (In2Ga2, was In2Ga) 2.31 0.35 0.68", "O 164 (In2Ga) 2.32 0.06 0.39", "O 132 (InGaZn, was In2GaZn) 2.59 0.35 0.14", "O 148 (InZn3, was GaZn3) 2.61 -0.52 0.16", "O 154 (In2GaZn) 3.30 0.20 0.07", "O 126 (In2Zn) 3.33 -0.07 0.26", "O 130 (In2Ga) 3.43 -0.08 0.33", "O 106 (In4) 3.65 -0.32 -0.11", "O 77 (InGaZn2) 3.65 -0.17 -0.05", "O 121 (In2Zn2) 3.66 -0.02 -0.15", "In 35 (6 O) 3.68 0.13 0.38", "O 150 (InGaZn) 3.69 -0.14 0.09", "Zn 70 (4 O) 3.82 -0.11 0.15", "O 153 (In2Zn) 3.90 -0.27 0.10", "O 122 (InGaZn2) 3.93 0.71 0.59", "In 5 (6 O, was 5 O) 3.97 -0.13 0.20", "In 17 (6 O) 3.99 -0.24 0.15"]}, "initial-state_shifts_in_r²SCAN_of_the_cell's_95_O": {"mean_change_from_the_perfect_film_of_the_14_within_4_Å_eV": 0.24, "greatest_eV": {"here": 1.02, "at_the_same_sites_in_the_perfect_film": 1.02}, "number_over_+0.8_eV": {"here": 1, "at_the_same_sites_in_the_perfect_film": 1}}, "rough_addition_to_the_shifts_beside_the_defect_if_it_were_alone,_with_no_background_or_free_carriers,_as_a_point_charge_in_the_film's_calculated_static_permittivity_eV": 0.38, "mean_seconds_for_one_hole_on_16_vCPUs,_with_the_last_two_starting_from_r²SCAN's_orbitals": {"the start in PBEsol": 334, "r²SCAN": 438, "LAK": 519, "HSE06": 3428}, "run_times": ["r²SCAN ground state, with core levels and field gradients, in VASP, 2 runs (167 to 168 atoms): 528 to 549 s each on 16 vCPUs (AMD EPYC, Intel Xeon).", "single points with a core hole in r²SCAN, then LAK, then HSE06, in VASP, 2 runs (167 atoms): 4,467 to 4,974 s each on 16 vCPUs (AMD EPYC, Intel Xeon).", "LAK ground state, with core levels and field gradients, in VASP (167 atoms): 929 s on 16 vCPUs (AMD EPYC).", "HSE06 ground state, with core levels and field gradients, in VASP (167 atoms): 3,002 s on 16 vCPUs (Intel Xeon)."]}